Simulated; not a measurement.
{"material": "Hf0.5Zr0.5O2 with Ti on 6.25% of the cation sites, as a (111) film at 0% biaxial strain", "wanted": "its permittivity, stiffness and piezoelectric constants", "series": ["Hf0.5Zr0.5O2 with 2 X on cation sites, in a cell of 32 formula units, as a (111) film at 0% strain: the element X changes", "Fluorite oxides with 2 Ti on cation sites, in a cell of 32 formula units, as a (111) film at 0% strain: the host changes", "Hf0.5Zr0.5O2 with n Ti on cation sites, in a cell of 32 formula units, as a (111) film at 0% strain: the number n changes", "Hf0.5Zr0.5O2 with 2 Ti on cation sites, in a cell of 32 formula units, as a (111) film: the strain changes"], "method": "Plane-wave PAW DFT in our DFT code, at 0 K, in a neutral periodic cell of 32 formula units, Hf15Zr15Ti2O64, with a smooth cutoff centred at 570 eV (510 in HSE06). Structures were searched with the learned potential PET-MAD, and relaxed on the forces of r²SCAN+rVV10. The cations are in one fixed quasi-random arrangement. The search for the tetragonal phase leans against forms in which Hf and Zr lose their eighth bond, so such a form can lie lower. The film is a bulk cell with no surfaces, whose plane is held at this strain from the same composition's stress-free polar phase (positive is tensile). It can stretch and shear out of that plane. The other phases are clamped to that plane, each in the lowest of the orientations that fit it best. One that wasn't found may last in an orientation that fits less well. Values in r²SCAN, PBEsol and LDA are each relaxed again in that functional, on its own lattice. Gaps are between the last filled and the first empty level on four k-points that include Γ, after a search for lower electronic states, and HSE06's are on the r²SCAN+rVV10 structures. Optical permittivities and Born charges are by perturbation theory, on k-points that our DFT code refines. The ions' harmonic response, the stiffness and the Berry phases are by finite differences on the k-point (¼, ¼, ¼).", "definitions": "Permittivities are relative and at fixed strain, stiffnesses are at fixed field, and piezoelectric constants are the proper ones. All are those of one domain, with no part from moving walls, hopping defects or a change of phase. Axes 1, 2 and 3 are x, y and z, which lie along or near each cell's a, b and c. In the polar phase a is the long axis, and c points along the polarisation as counted from the fluorite structure. The tetragonal phase has a cell like the fluorite's, and its fourfold axis is that of its largest shift, which is usually a. d33f is along the normal of the film, with the plane across it clamped. A mean is a third of the trace. Stiffnesses are the slopes of the stress in the strained state, and C13 is that of σ3. The effective polar frequency is that at which one vibration with all the Born charges' strength would give the ions' part of the permittivity. The shifts are means along axis 3, for a field or a strain along it, and linearity is tested only there. Coordinations are Hoppe's effective ones.", "known_errors": ["Mean errors of r²SCAN+rVV10 against measurements at room temperature, with marks that were set beforehand: monoclinic and polar fluorites' static permittivity, 17% on 4 values (mark 25%); bulk yttria-stabilised zirconia's static permittivity, 21% on 4 values (mark 20%) and 44% on 1 change with doping, which misses; doped tetragonal and cubic films' static permittivity, 41% on 6 values (mark 25%), which misses; yttria-stabilised zirconia's optical permittivity, 9% on 1 value (mark 10%).", "For HfO2 and its alloys alone, the sizes were off by these amounts: static permittivity −31 to +145% (8 values).", "For ZrO2 and its alloys alone, the sizes were off by these amounts: static permittivity −11 to +27% (6 values); optical permittivity +9% (1 value).", "Laboratories differ by up to about half on these permittivities. Stiffnesses, piezoelectric constants, strained films and uncompensated vacancies weren't checked against measurements.", "Against denser k-meshes, in one or two doped cells, the semilocal permittivities, stiffnesses and e33 moved by 0.2% at most, and the shears' e by under 2%, but the one k-point splits tetragonal HfO2's two equal principal values by up to 6%.", "In 16 polar cells VASP, along our DFT code's patterns of shifts, differed on average by 2.9% in the ions' part of ε33, 3.7% in e33 and 0.6% in C33.", "In 3 doped hafnias, the standard deviation between two or three quasi-random arrangements was 0 to 2% in the monoclinic phase's mean static permittivity, 1 to 5% in the polar one's, 18 to 39% in the tetragonal one's and 7 to 43% in e33.", "In 5 doped zirconias, the standard deviation between two or three quasi-random arrangements was 0 to 1% in the monoclinic phase's mean static permittivity, 1 to 10% in the polar one's, 2 to 7% in the tetragonal one's and 3 to 32% in e33."], "doubts": ["Some of these results are doubtful; see the notes after them."], "phases": {"polar orthorhombic (Pca2₁)": {"mean_static_permittivity": {"r²SCAN+rVV10": 25.2, "r²SCAN": 26.3, "PBEsol": 26.6, "LDA": 24.5}, "static_permittivity_normal_to_the_film": {"r²SCAN+rVV10": 24.9, "r²SCAN": 25.9, "PBEsol": 26.3, "LDA": 24.5}, "static_permittivity_11_22_33": {"r²SCAN+rVV10": [21.7, 27.4, 26.5], "r²SCAN": [22.2, 28.5, 28.0], "PBEsol": [23.1, 29.5, 27.2], "LDA": [21.6, 27.3, 24.7]}, "mean_optical_permittivity": {"r²SCAN+rVV10": 5.02, "r²SCAN": 4.99, "PBEsol": 5.47, "LDA": 5.48}, "e33_C_per_m2": {"r²SCAN+rVV10": -1.82, "r²SCAN": -1.87, "PBEsol": -1.7, "LDA": -1.72}, "e31_C_per_m2": {"r²SCAN+rVV10": -2.44, "r²SCAN": -3.09, "PBEsol": -2.27, "LDA": -1.61}, "e32_C_per_m2": {"r²SCAN+rVV10": -2.07, "r²SCAN": -2.25, "PBEsol": -1.95, "LDA": -1.72}, "e15_C_per_m2": {"r²SCAN+rVV10": -0.43, "r²SCAN": -0.56, "PBEsol": -0.43, "LDA": -0.28}, "e24_C_per_m2": {"r²SCAN+rVV10": 0.68, "r²SCAN": 0.6, "PBEsol": 0.73, "LDA": 0.79}, "d33f_pm_per_V": {"r²SCAN+rVV10": -2.01, "r²SCAN": -2.71, "PBEsol": -1.7, "LDA": -1.27}, "C11_C22_C33_GPa": {"r²SCAN+rVV10": [349, 391, 381], "r²SCAN": [295, 381, 377], "PBEsol": [341, 376, 367], "LDA": [399, 401, 383]}, "C23_C13_C12_GPa": {"r²SCAN+rVV10": [120, 92, 129], "r²SCAN": [113, 71, 103], "PBEsol": [119, 96, 129], "LDA": [132, 122, 160]}, "C44_C55_C66_GPa": {"r²SCAN+rVV10": [90, 86, 129], "r²SCAN": [87, 74, 121], "PBEsol": [83, 81, 123], "LDA": [89, 93, 135]}, "gap_eV": {"r²SCAN+rVV10": 3.4, "r²SCAN": 3.4, "PBEsol": 3.02, "LDA": 3.04, "HSE06": 4.68}, "lattice_constants_A": {"r²SCAN+rVV10": [5.244, 5.018, 5.047], "r²SCAN": [5.266, 5.029, 5.062], "PBEsol": [5.235, 5.013, 5.039], "LDA": [5.186, 4.975, 4.996]}, "what_explains_them_in_r²SCAN+rVV10": {"volume_per_cation_site_A3": 33.2, "density_g_per_cm3": 8.074, "by_element": {"Ti": {"coordination": 5.9, "bond_A": 2.015, "bader_charge_e": 2.36, "mean_born_charge_e": 5.24, "shift_against_O_pm_per_MV_per_cm": 1.24, "shift_against_O_pm_per_percent_of_strain": -2.03}, "Hf": {"coordination": 6.8, "bond_A": 2.13, "bader_charge_e": 2.73, "mean_born_charge_e": 5.27, "shift_against_O_pm_per_MV_per_cm": 0.79, "shift_against_O_pm_per_percent_of_strain": -1.17}, "Zr": {"coordination": 6.7, "bond_A": 2.142, "bader_charge_e": 2.69, "mean_born_charge_e": 5.35, "shift_against_O_pm_per_MV_per_cm": 0.86, "shift_against_O_pm_per_percent_of_strain": -1.22}, "O": {"coordination": 3.4, "bond_A": 2.126, "bader_charge_e": -1.34, "mean_born_charge_e": -2.65}}, "mean_stress_in_the_plane_GPa": -0.2, "anions'_mean_polar_shift_A": 0.283, "effective_polar_frequency_per_cm": 298, "ions'_part_of_the_permittivity_33": {"linear": 21.5, "between fields of ±1 MV/cm": 21.5}, "with_the_ions_clamped": {"e33_C_per_m2": 0.65, "C33_GPa": 440}, "ions'_part_of_e33_C_per_m2": {"linear": -2.48, "between strains of ±0.5%": -2.48}}}, "tetragonal (P4₂/nmc)": {"orientation": "It has its fourfold axis at about 55° to the film's normal.", "mean_static_permittivity": {"r²SCAN+rVV10": 52.2, "r²SCAN": 42.5, "PBEsol": 61.2, "LDA": 56.1}, "static_permittivity_normal_to_the_film": {"r²SCAN+rVV10": 39.1, "r²SCAN": 35.4, "PBEsol": 41.2, "LDA": 37.3}, "static_permittivity's_principal_values": {"r²SCAN+rVV10": [18.7, 45.3, 92.7], "r²SCAN": [18.9, 40.9, 67.7], "PBEsol": [19.9, 48.1, 115.5], "LDA": [19.7, 43.9, 104.7]}, "mean_optical_permittivity": {"r²SCAN+rVV10": 4.97, "r²SCAN": 4.93, "PBEsol": 5.42, "LDA": 5.46}, "gap_eV": {"r²SCAN+rVV10": 3.89, "r²SCAN": 3.84, "PBEsol": 3.46, "LDA": 3.41, "HSE06": 5.18}, "lattice_constants_A": {"r²SCAN+rVV10": [5.073, 5.202, 5.068], "r²SCAN": [5.094, 5.235, 5.077], "PBEsol": [5.066, 5.193, 5.062], "LDA": [5.024, 5.119, 5.014]}, "share_of_Hf_and_Zr_with_eight_bonds_of_those_that_vacancies_allow": {"r²SCAN+rVV10": 0.7, "r²SCAN": 0.53, "PBEsol": 0.7, "LDA": 0.83}, "what_explains_them_in_r²SCAN+rVV10": {"angles_deg": [87.8, 91.7, 89.9], "volume_per_cation_site_A3": 33.39, "density_g_per_cm3": 8.027, "by_element": {"Ti": {"coordination": 4.5, "bond_A": 1.901, "bader_charge_e": 2.34, "mean_born_charge_e": 5.15, "shift_against_O_pm_per_MV_per_cm": 1.6}, "Hf": {"coordination": 6.3, "bond_A": 2.119, "bader_charge_e": 2.73, "mean_born_charge_e": 5.31, "shift_against_O_pm_per_MV_per_cm": 3.63}, "Zr": {"coordination": 6.7, "bond_A": 2.151, "bader_charge_e": 2.7, "mean_born_charge_e": 5.38, "shift_against_O_pm_per_MV_per_cm": 2.34}, "O": {"coordination": 3.2, "bond_A": 2.118, "bader_charge_e": -1.35, "mean_born_charge_e": -2.67}}, "mean_stress_in_the_plane_GPa": 0.3, "anions'_mean_tetragonal_shift_along_a_b_c_A": [0.01, 0.3, 0.02], "effective_polar_frequency_per_cm": 194, "ions'_part_of_the_permittivity_33": {"linear": 59.8, "between fields of ±1 MV/cm": 68.6}}}, "monoclinic (P2₁/c)": {"orientation": "It has its long axis (when stress-free) at about 55° to the film's normal, its twofold axis at about 55° to the film's normal and the normal within its acute angle.", "mean_static_permittivity": {"r²SCAN+rVV10": 26.1, "r²SCAN": 27.0, "PBEsol": 26.5, "LDA": 24.8}, "static_permittivity_normal_to_the_film": {"r²SCAN+rVV10": 22.1, "r²SCAN": 22.4, "PBEsol": 22.8, "LDA": 21.9}, "static_permittivity's_principal_values": {"r²SCAN+rVV10": [16.8, 24.9, 36.7], "r²SCAN": [17.1, 25.8, 38.0], "PBEsol": [17.7, 25.5, 36.2], "LDA": [17.0, 24.0, 33.4]}, "mean_optical_permittivity": {"r²SCAN+rVV10": 4.81, "r²SCAN": 4.78, "PBEsol": 5.22, "LDA": 5.24}, "gap_eV": {"r²SCAN+rVV10": 3.72, "r²SCAN": 3.7, "PBEsol": 3.29, "LDA": 3.3, "HSE06": 5.01}, "lattice_constants_A": {"r²SCAN+rVV10": [5.054, 5.162, 5.387], "r²SCAN": [5.068, 5.174, 5.409], "PBEsol": [5.052, 5.156, 5.382], "LDA": [5.012, 5.118, 5.328]}, "what_explains_them_in_r²SCAN+rVV10": {"angles_deg": [84.9, 88.3, 90.5], "volume_per_cation_site_A3": 34.98, "density_g_per_cm3": 7.663, "by_element": {"Ti": {"coordination": 5.3, "bond_A": 1.962, "bader_charge_e": 2.36, "mean_born_charge_e": 5.26, "shift_against_O_pm_per_MV_per_cm": 0.64}, "Hf": {"coordination": 6.3, "bond_A": 2.117, "bader_charge_e": 2.73, "mean_born_charge_e": 5.26, "shift_against_O_pm_per_MV_per_cm": 0.52}, "Zr": {"coordination": 6.2, "bond_A": 2.123, "bader_charge_e": 2.69, "mean_born_charge_e": 5.34, "shift_against_O_pm_per_MV_per_cm": 0.55}, "O": {"coordination": 3.1, "bond_A": 2.111, "bader_charge_e": -1.34, "mean_born_charge_e": -2.65}}, "mean_stress_in_the_plane_GPa": 2.8, "effective_polar_frequency_per_cm": 286, "ions'_part_of_the_permittivity_33": {"linear": 13.8, "between fields of ±1 MV/cm": 13.8}}}}, "r²SCAN+rVV10_structure_of_the_polar_phase": {"cell_A": [[10.488, -0.002, -0.005], [0.003, 10.035, -0.005], [0.003, -0.002, 10.093]], "fractional_positions": {"Ti": "0.9798 0.9965 0.9983; 0.7697 0.4961 0.7462", "Hf": "0.9835 0.9902 0.5003; 0.0170 0.7608 0.2491; 0.9842 0.4918 0.5012; 0.0132 0.2582 0.7486; 0.7344 0.7576 0.4998; 0.7354 0.2618 0.5045; 0.5149 0.7549 0.7471; 0.5167 0.7573 0.2499; 0.4838 0.4898 0.0006; 0.4843 0.4915 0.5008; 0.5170 0.2612 0.7512; 0.2665 0.9888 0.2501; 0.2323 0.7604 0.0021; 0.2334 0.7588 0.5007; 0.2343 0.2547 0.9974", "Zr": "0.0141 0.7606 0.7529; 0.9830 0.4907 0.9973; 0.0156 0.2565 0.2507; 0.7660 0.9906 0.7512; 0.7674 0.9923 0.2478; 0.7370 0.7567 0.9996; 0.7667 0.4910 0.2520; 0.7339 0.2603 0.9978; 0.4855 0.9897 0.9991; 0.4856 0.9912 0.5009; 0.5166 0.2581 0.2520; 0.2645 0.9914 0.7524; 0.2644 0.4920 0.7505; 0.2650 0.4910 0.2487; 0.2346 0.2575 0.5004", "O": "0.8656 0.8548 0.8736; 0.8829 0.8544 0.6226; 0.8669 0.8536 0.3727; 0.8911 0.8602 0.1194; 0.9297 0.5874 0.8149; 0.8146 0.5874 0.5744; 0.9344 0.5908 0.3222; 0.8176 0.5900 0.0720; 0.8593 0.3613 0.8675; 0.8838 0.3564 0.6242; 0.8677 0.3539 0.3752; 0.8846 0.3522 0.1214; 0.9355 0.0894 0.8271; 0.8183 0.0913 0.5721; 0.9354 0.0879 0.3210; 0.8200 0.0860 0.0631; 0.6153 0.8854 0.8728; 0.6344 0.8931 0.6245; 0.6173 0.8931 0.3742; 0.6362 0.8910 0.1240; 0.6870 0.6462 0.8118; 0.5651 0.6622 0.5653; 0.6845 0.6599 0.3199; 0.5669 0.6585 0.0684; 0.6130 0.3918 0.8778; 0.6388 0.3997 0.6320; 0.6179 0.3944 0.3797; 0.6333 0.3948 0.1267; 0.6819 0.1577 0.8194; 0.5672 0.1638 0.5693; 0.6871 0.1609 0.3212; 0.5692 0.1570 0.0717; 0.3644 0.8530 0.8749; 0.3833 0.8530 0.6256; 0.3670 0.8530 0.3750; 0.3851 0.8538 0.1253; 0.4342 0.5883 0.8189; 0.3166 0.5895 0.5686; 0.4355 0.5877 0.3183; 0.3154 0.5890 0.0675; 0.3643 0.3542 0.8752; 0.3855 0.3557 0.6254; 0.3670 0.3557 0.3754; 0.3841 0.3528 0.1236; 0.4348 0.0896 0.8187; 0.3160 0.0875 0.5679; 0.4349 0.0876 0.3184; 0.3160 0.0875 0.0682; 0.1105 0.8991 0.8826; 0.1324 0.8942 0.6271; 0.1173 0.8951 0.3772; 0.1363 0.8913 0.1286; 0.1814 0.6614 0.8219; 0.0670 0.6599 0.5697; 0.1844 0.6611 0.3196; 0.0666 0.6569 0.0713; 0.1131 0.3915 0.8736; 0.1325 0.3941 0.6244; 0.1156 0.3945 0.3745; 0.1340 0.3858 0.1225; 0.1848 0.1633 0.8149; 0.0653 0.1590 0.5697; 0.1848 0.1595 0.3164; 0.0637 0.1454 0.0628"}}, "notes_on_the_results": {"doubts": ["In r²SCAN+rVV10, r²SCAN and PBEsol the tetragonal cell has distorted with the cell's own period, and only 53 to 70% of the Hf and Zr that could have eight bonds keep them. That can halve its permittivity.", "In r²SCAN+rVV10, r²SCAN and LDA the monoclinic cell lies 26 to 30% of the way from the pure phase to the polar phase or the tetragonal phase, so its permittivity can be far from an undistorted one's."]}, "run_times": ["one phase's search with PET-MAD, and its r²SCAN+rVV10 relaxations in our DFT code, 3 runs (96 atoms): 216 to 412 s each on 4 vCPUs (AMD EPYC).", "one phase's search with PET-MAD, and its r²SCAN+rVV10 relaxations in our DFT code, 3 runs (96 atoms): 200 to 458 s each on 8 vCPUs (AMD EPYC).", "one phase's r²SCAN+rVV10 relaxations in our DFT code as a clamped film, with starts and steps from PET-MAD, 3 runs (96 atoms): 131 to 491 s each on 8 vCPUs (Intel Xeon).", "r²SCAN+rVV10 relaxations and responses to fields and strains, for 3 phases, in our DFT code (96 atoms): 5,489 s on 16 vCPUs (Intel Xeon 6975P-C).", "the phases relaxed again in r²SCAN, in our DFT code, with steps from PET-MAD (96 atoms): 589 s on 8 vCPUs (Intel Xeon).", "r²SCAN relaxations and responses to fields and strains, for 3 phases, in our DFT code (96 atoms): 1,572 s on 16 vCPUs (AMD EPYC 9R45).", "the phases relaxed again in PBEsol, in our DFT code, with steps from PET-MAD (96 atoms): 137 s on 8 vCPUs (Intel Xeon).", "PBEsol relaxations and responses to fields and strains, for 3 phases, in our DFT code (96 atoms): 2,072 s on 16 vCPUs (Intel Xeon 6975P-C).", "the phases relaxed again in LDA, in our DFT code, with steps from PET-MAD (96 atoms): 330 s on 8 vCPUs (Intel Xeon).", "LDA relaxations and responses to fields and strains, for 3 phases, in our DFT code (96 atoms): 3,132 s on 16 vCPUs (Intel Xeon).", "HSE06 single points in our DFT code, with a search for lower electronic states (96 atoms): 1,450 s on 16 vCPUs (Intel Xeon)."]}